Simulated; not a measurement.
{"formula": "NiSi", "space_group": "Pnma", "property": "relaxed structure and ground state", "method": {"name": "r²SCAN+rVV10", "program": "dft", "in_general": "The crystal is relaxed with density functional theory in a plane-wave PAW code, using r²SCAN+rVV10, with spin. That is r²SCAN, a meta-GGA functional, with the nonlocal rVV10 term for dispersion forces. DFT starts from a learned potential's guess (PET-MAD or PET-OMat) where that lies near the starting structure, and from the starting structure too where the guess goes far. A few collinear magnetic orders are tried wherever a moment survives, and the relaxation keeps the starting symmetry unless such an order lowers it. All this is at 0 K, for perfectly ordered crystals, without zero-point energy, spin–orbit coupling or a Hubbard U."}, "structure": {"cell": {"a": 5.094, "b": 3.349, "c": 5.541}, "sites": [["Ni", "4c", 0.0082, 0.25, 0.1882], ["Si", "4c", 0.1784, 0.25, 0.5845]], "relaxed_in": "r²SCAN+rVV10", "starting_structure": "a measured one from the Crystallography Open Database", "before_relaxation": {"space_group": "Pnma", "cell": {"a": 5.173, "b": 3.338, "c": 5.605}, "sites": [["Ni", "4c", 0.0078, 0.25, 0.1875], ["Si", "4c", 0.1787, 0.25, 0.5825]]}}, "values": {"volume_Å3_per_atom": 11.81, "density_g_per_cm3": 6.1, "formation_energy_eV_per_atom": -0.488, "cohesive_energy_eV_per_atom": 5.35, "band_gap_eV": 0.0, "magnetic_order": "none"}, "measured": ["Measured at an unlisted temperature: a = 5.173 Å, b = 3.338 Å and c = 5.605 Å (Lord et al., Journal of Applied Crystallography, 2015; COD 2300558). The relaxed volume is 2.3% smaller. In the measured cell, the relaxed fractional coordinates put every atom within 0.02 Å of its measured place."], "notes_on_the_results": {"notes": ["Relaxed NiSi: space group Pnma, 8 atoms in the primitive cell, 11.81 Å³ per atom, 6.10 g/cm³", "Neighbours: Ni has 6 Si at 2.26 to 2.38 Å and 4 Ni (2 at 2.64 and 2 at 2.68 Å). Si has 6 Ni at 2.26 to 2.38 Å and 2 Si at 2.64 Å.", "Formation energy: −0.488 eV per atom, from ferromagnetic fcc Ni (space group Fm-3m) and Si (space group Fd-3m).", "Cohesive energy: 5.35 eV per atom, from free atoms. The elements' own are Ni 4.91, Si 4.82. The calculated values leave out spin–orbit coupling.", "Magnetism: no moments. No lower state came from starting with parallel spins.", "Band gap (r²SCAN+rVV10): none, so it is a metal. Its electrons could fill whole bands, but these overlap the next by at least 1.91 eV. The density of states at the Fermi level, averaged over about 0.1 eV, is 0.25 per eV per atom."]}, "run_times": {"this_calculation": ["r²SCAN+rVV10 single point, 5 runs (8 atoms): from 10 s (350 k-points, light settings) to 51 s (350 k-points, spin-polarised, light settings) on 4 vCPUs, summing to 2.1 min.", "r²SCAN+rVV10 relaxation (8 atoms, 400 k-points, 8 steps): 45 s on 16 vCPUs (Intel Xeon).", "r²SCAN+rVV10 single point with band energies (8 atoms, 480 k-points, bands at 390 k-points): 20 s on 16 vCPUs (Intel Xeon).", "Together these used 26 vCPU-minutes."]}}